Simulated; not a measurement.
{"formula": "SrMgGa", "space_group": "P4/nmm", "property": "Bader charges", "method": {"name": "r²SCAN, with Bader's analysis of the density", "program": "our DFT code", "known_error": "In our tests on over 100 crystals, our DFT code's and VASP's mean charges of an element differed by 0.01 e in the median, and by about 0.3 e at most, in perchlorates, where our DFT code's match a calculation with all the electrons."}, "notes": ["A Bader charge is not an oxidation state: in a salt it's usually smaller, and in an alloy it also counts how the atoms share the space.", "Our own script averages the atoms' charges, and gives any maximum of the density on a bond between two like atoms of a non-metal or metalloid to those atoms.", "Electrons between the atoms, as in an electride, count as an atom's unless the density has a maximum there."], "values": {"mean_charges_e": {"Sr": 1.28, "Mg": 1.32, "Ga": -2.59}, "mean_basin_volumes_Å3": {"Sr": 23.4, "Mg": 9.2, "Ga": 50.6}}, "structure": {"origin_choice": 2, "cell": {"a": 4.641, "c": 7.723}, "sites": [["Sr", "2c", 0.25, 0.25, 0.3401], ["Mg", "2a", 0.75, 0.25, 0], ["Ga", "2c", 0.25, 0.25, 0.7849]], "relaxed_in": "r²SCAN", "starting_structure": "a calculated one from the Alexandria database"}, "ground_state": {"method": "r²SCAN", "program": "our DFT code", "energy_above_hull_meV_per_atom": 0, "magnetic_order": "none"}, "run_times": {"this_property": ["Our DFT code, r²SCAN single point with Bader charges (6 atoms, 512 k-points): 14 s on 4 vCPUs (AMD EPYC)."]}}